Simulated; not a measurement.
{"formula": "La2BiAs3", "space_group": "Imm2", "property": "spin–orbit splittings at the band edges", "method": {"name": "r²SCAN with spin–orbit coupling", "program": "dft", "known_error": "In our tests on 11 semiconductors with no atom heavier than tellurium, r²SCAN's split-off energies were typically 5% under the measured ones (in Carrier and Wei, arXiv:cond-mat/0403409), while its gaps are usually too narrow, and its spin splittings have had only one test against measurement (Sakano et al., arXiv:1205.3005)."}, "notes": ["The bands, and so the gap, were made self-consistent with spin–orbit coupling, with no atom moved.", "The remaining notes are on the crystal's structure and ground state.", "Without spin–orbit coupling, the gap in r²SCAN+rVV10 of a compound of Pb, Bi or Po can be far wider than the real one, as it is in PbTe and Bi₂Te₃.", "With spin–orbit coupling a gap in r²SCAN+rVV10 is usually too narrow, so it needn't be nearer the real one than the gap without."], "values": {"r²SCAN_gap_without_the_coupling_eV": 0.29, "r²SCAN_gap_with_the_coupling_eV": 0.0}, "structure": {"cell": {"a": 4.305, "b": 18.428, "c": 4.384}, "sites": [["La", "4d", 0, 0.3345, 0], ["Bi", "2a", 0, 0, 0.0715], ["As", "2b", 0, 0.5, -0.008], ["As", "4d", 0, 0.167, 0.0064]], "relaxed_in": "r²SCAN+rVV10", "starting_structure": "a calculated one from the Alexandria database"}, "ground_state": {"method": "r²SCAN+rVV10", "program": "dft", "energy_above_hull_meV_per_atom": 41, "magnetic_order": "none"}, "notes_on_the_results": {"notes": ["With the coupling any gap is under 0.05 eV in this functional, so there are no band edges to tell of."]}, "run_times": {"this_property": ["r²SCAN single point, 2 runs (6 atoms): 9 s (64 k-points) and 16 s (243 k-points) on 4 vCPUs (AMD EPYC).", "r²SCAN single point with band energies, 3 runs (6 atoms, 147 k-points): from 18 s (bands at 35 k-points) to 39 s (bands at 157 k-points) on 4 vCPUs (AMD EPYC), summing to 78 s.", "r²SCAN+SOC single point with band energies (6 atoms, 100 k-points, with a search for the band edges over many further k-points): 39 s on 16 vCPUs (AMD EPYC).", "Together these used 17 vCPU-minutes."]}}